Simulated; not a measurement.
{"formula": "NbVNiIr", "space_group": "Pmmm", "property": "plasma frequency and Fermi velocity", "method": {"name": "r²SCAN", "program": "The DFT code and BoltzTraP2 26.3.1", "known_error": "In our tests on 28 metals, its plasma frequencies missed the measured ones by 13% in the median and were mostly too high, most of all in the magnets Fe and FeSn, at 1.7 and 2.6 times the measured."}, "notes": ["BoltzTraP2 interpolated the bands from 810 irreducible k-points. The sums over the Fermi surface are at 300 K, without spin–orbit coupling. The plasma frequency is Drude's, unscreened. All electrons are taken to have one mean free path λ, which isn't calculated. Correlations that make electrons heavier are left out.", "These are the figures of the magnetic order that is given, and can change much with that order.", "The remaining notes are on the crystal's structure and ground state.", "r²SCAN can give a metal moments that are too large, or that the real one lacks, and can choose the wrong order."], "values": {"plasma_frequency_eV": 5.0, "rms_fermi_velocity_1e5_m_per_s": 4.45, "resistivity_times_mean_free_path_1e-16_ohm_m2": 9.39, "lowest_plasma_frequency_eV": 4.3, "highest_plasma_frequency_eV": 5.72, "resistivity_times_mean_free_path_along_best_axis_1e-16_ohm_m2": 7.79, "resistivity_times_mean_free_path_along_worst_axis_1e-16_ohm_m2": 11.9}, "structure": {"cell": {"a": 3.782, "b": 3.811, "c": 3.853}, "sites": [["Nb", "1a", 0, 0, 0], ["V", "1d", 0.5, 0, 0.5], ["Ni", "1f", 0.5, 0.5, 0], ["Ir", "1g", 0, 0.5, 0.5]], "relaxed_in": "r²SCAN", "starting_structure": "a calculated one from the Alexandria database"}, "ground_state": {"method": "r²SCAN", "program": "dft", "energy_above_hull_meV_per_atom": 98, "magnetic_order": "antiferromagnetic"}, "notes_on_the_results": {"notes": ["The plasma frequency is 5.72 eV along b, 4.88 along c and 4.30 along a, with a root mean square of 5.00. On their own k-mesh, these sums have 0.67 states per eV and atom at the Fermi level.", "The resistivity times λ is 7.79 × 10⁻¹⁶ Ω m² along b, 9.34 along c and 11.9 along a, with a harmonic mean of 9.39."]}, "run_times": {"this_property": ["r²SCAN single point with band energies, 6 runs (8 atoms, 2,560 k-points, spin-polarised): from 28 s (bands at 405 k-points) to 71 s (bands at 125 k-points) on 16 vCPUs (AMD EPYC), summing to 4.3 min.", "BoltzTraP2, band interpolation and Boltzmann transport, 3 runs (8 atoms, 18 bands): from 7 s (125 irreducible k-points) to 13 s (810 irreducible k-points) on 4 vCPUs (AMD EPYC), summing to 28 s.", "Together these used 71 vCPU-minutes."]}}